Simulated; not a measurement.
{"formula": "HgCdSe2", "space_group": "Pmn2_1", "property": "effective masses", "method": {"name": "r²SCAN+rVV10 without spin–orbit coupling or phonons, as the bare bands' conductivity masses, averaged over each edge's carriers at 300 K", "program": "The DFT code and BoltzTraP2 26.3.1"}, "notes": ["A carrier's mass is the harmonic mean over directions.", "The distance to the next band is the least at one k-point, among the states within 0.1 eV of the edge.", "A density-of-states mass gives the effective density of states at 300 K, and can lie under the conductivity mass where a band isn't parabolic.", "Spin–orbit coupling on its heavy atoms can change the masses markedly.", "The remaining notes are on the crystal's structure and ground state.", "With spin–orbit coupling a gap in r²SCAN+rVV10 is usually too narrow, so it needn't be nearer the real one than the gap without."], "caution": "Some of these results are doubtful; see the notes after them.", "values": {"electron_mass_mₑ": 0.029, "electron_masses_by_direction_mₑ": {"along a": 0.027, "along b": 0.03, "along c": 0.03}, "electron_density_of_states_mass_mₑ": 0.022, "effective_density_of_conduction_states_at_300_K_per_cm3": 8.4e+16, "conduction_bottom_at": "Γ", "distance_to_the_next_conduction_band_eV": 2.78, "hole_mass_mₑ": 0.67, "hole_masses_by_direction_mₑ": {"along a": 0.44, "along c": 0.74, "along b": 1.2}, "hole_density_of_states_mass_mₑ": 1.2, "effective_density_of_valence_states_at_300_K_per_cm3": 3.4e+19, "valence_top_at": "Γ", "distance_to_the_next_valence_band_eV": 0.0}, "structure": {"cell": {"a": 4.333, "b": 8.648, "c": 6.125}, "sites": [["Hg", "2a", 0, 0.1281, 0], ["Cd", "2a", 0, 0.6259, -0.0004], ["Se", "2a", 0, 0.3781, 0.2531], ["Se", "2a", 0, 0.8751, 0.2482]], "relaxed_in": "r²SCAN+rVV10", "starting_structure": "a calculated one from the Alexandria database"}, "ground_state": {"method": "r²SCAN+rVV10", "program": "dft", "energy_above_hull_meV_per_atom": 16, "magnetic_order": "none"}, "notes_on_the_results": {"notes": ["The gap of these bands, 0.11 eV, is well under HSE06's with spin–orbit coupling, 0.49, so a light band's mass is probably too light.", "The remaining notes are on the crystal's structure and ground state.", "In r²SCAN+rVV10, a gap as narrow as this crystal's is often half the real one, or less."], "on_the_method": {"known_error": "These bands' gap is far from HSE06's, which our tests don't cover, and a light band's mass can then be off by a factor of two or more."}}, "run_times": {"this_property": ["r²SCAN+rVV10 single point with band energies (8 atoms, 96 k-points, bands at 54 k-points): 24 s on 4 vCPUs (AMD EPYC).", "r²SCAN+rVV10 single point with band energies, 5 runs (8 atoms, 96 k-points): from 15 s (bands at 171 k-points) to 27 s (bands at 255 k-points) on 16 vCPUs (AMD EPYC), summing to 96 s.", "BoltzTraP2, band interpolation and Boltzmann transport (8 atoms, 4 bands, 708 irreducible k-points): 18 s on 4 vCPUs (Intel Xeon).", "Together these used 28 vCPU-minutes."]}}